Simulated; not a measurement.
{"formula": "Sc2HfIr5B2", "space_group": "P4/mbm", "property": "Bader charges", "method": {"name": "r²SCAN, with Bader's analysis of the density", "program": "our DFT code", "known_error": "In our tests on over 100 crystals, our DFT code's and VASP's mean charges of an element differed by 0.01 e in the median, and by about 0.3 e at most, in perchlorates, where our DFT code's match a calculation with all the electrons."}, "notes": ["Sites are numbered by element in the order of the structure's list, and are given only where an element's atoms differ by 0.05 e or more.", "A Bader charge is not an oxidation state: in a salt it's usually smaller, and in an alloy it also counts how the atoms share the space.", "Our own script averages the atoms' charges, and gives any maximum of the density on a bond between two like atoms of a non-metal or metalloid to those atoms.", "Electrons between the atoms, as in an electride, count as an atom's unless the density has a maximum there.", "The values leave out spin–orbit coupling."], "structure": {"cell": {"a": 9.46, "c": 3.174}, "sites": [["Sc", "4g", 0.1756, 0.6756, 0], ["Hf", "2a", 0, 0, 0], ["Ir", "2c", 0, 0.5, 0.5], ["Ir", "8j", 0.0715, 0.2228, 0.5], ["B", "4g", 0.3803, 0.8803, 0]], "relaxed_in": "r²SCAN", "starting_structure": "a calculated one from the Alexandria database"}, "values": {"mean_charges_e": {"Sc": 1.72, "Hf": 1.76, "Ir": -1.06, "B": 0.06}, "charges_of_unlike_sites_e": {"Ir1": -0.74, "Ir2": -1.14}, "mean_basin_volumes_Å3": {"Sc": 9.7, "Hf": 11.6, "Ir": 19.5, "B": 6.9}}, "ground_state": {"method": "r²SCAN", "program": "our DFT code", "energy_above_hull_meV_per_atom": 14, "magnetic_order": "none"}, "run_times": {"this_property": ["Our DFT code, r²SCAN single point with Bader charges (20 atoms, 324 k-points): 19 s on 16 vCPUs (AMD EPYC)."]}}